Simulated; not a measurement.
{"formula": "ZnInAlO4", "space_group": "Cmcm", "property": "elastic stiffness", "method": {"name": "r²SCAN, from the stresses under strains of about 1% with the atoms relaxed, at 0 K", "program": "dft", "known_error": "In our tests of r²SCAN on semiconductors and insulators without moments, the bulk modulus was typically 6% from the measured one (167 crystals), and the shear modulus 4%, mostly too high (57)."}, "notes": ["The constants are the independent ones, in Voigt's notation, with x along a and y in the plane of a and b.", "The first three moduli are a polycrystal's, as Hill's means of Reuss's and Voigt's bounds, and they give the sound speeds and the Debye temperature. The hydrostatic bulk modulus is a single crystal's, in the limit of zero pressure. The minimum conductivity is Cahill's estimate of what vibrations alone would carry in the same solid fully disordered, at high temperature, and isn't the crystal's.", "An elastically stable crystal can still have unstable vibrations.", "The remaining notes are on the crystal's structure and ground state.", "The gap of an oxide of Zn, Cd, In or tetravalent Sn in r²SCAN is often half the real one."], "values": {"bulk_modulus_GPa": 176, "shear_modulus_GPa": 69.8, "young_modulus_GPa": 185, "poisson_ratio": 0.32, "elastically_stable": true, "elastic_constants_GPa": {"C11": 271, "C12": 86.2, "C13": 80.9, "C22": 324, "C23": 167, "C33": 347, "C44": 81.1, "C55": 36.7, "C66": 56.5}, "density_g_per_cm3": 5.59, "hydrostatic_bulk_modulus_GPa": 172, "bulk_modulus_bounds_GPa": [172, 179], "shear_modulus_bounds_GPa": [64.1, 75.4], "universal_anisotropy_index": 0.92, "bulk_over_shear_modulus": 2.52, "young_moduli_along_x_y_z_GPa": [243, 234, 255], "linear_compressibilities_along_x_y_z_per_TPa": [2.74, 1.6, 1.47], "longitudinal_sound_speed_km_per_s": 6.93, "transverse_sound_speed_km_per_s": 3.53, "mean_sound_speed_km_per_s": 3.96, "debye_temperature_K": 522, "minimum_lattice_thermal_conductivity_W_per_m_K": 1.5}, "structure": {"cell": {"a": 5.771, "b": 8.797, "c": 6.348}, "sites": [["Zn", "4c", 0, 0.3353, 0.25], ["In", "4a", 0, 0, 0], ["Al", "4c", 0, 0.6494, 0.25], ["O", "8f", 0, 0.2409, 0.5213], ["O", "8g", 0.2355, 0.5143, 0.25]], "relaxed_in": "r²SCAN", "starting_structure": "a calculated one from the Alexandria database"}, "ground_state": {"method": "r²SCAN", "program": "dft", "energy_above_hull_meV_per_atom": 92, "magnetic_order": "none"}, "run_times": {"this_property": ["r²SCAN relaxation in a fixed cell for the elastic constants, 7 runs (14 atoms, 128 k-points): from 10 s (1 step) to 75 s (5 steps) on 4 vCPUs, summing to 4.3 min."]}}